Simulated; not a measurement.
{"formula": "AuSn4", "space_group": "Ccce", "property": "dilute substitutional solute", "of": {"solute": "Rh"}, "method": {"name": "r²SCAN supercell, relaxed in a fixed cell and corrected for its strain", "program": "dft", "known_error": "In pure non-magnetic metals, plain r²SCAN missed 22 measured heats of solution by 0.13 eV on average and up to 0.5, 32 changes of volume by 0.6 Å³ and up to 3.8, with transition metals' the worst, and 18 bindings with a vacancy by 0.07 eV and up to 0.2, and all three heats at saturation were 0.3 to 0.7 eV too high; no compound was checked."}, "notes": ["One atom of Rh took the place of one of Au or Sn in a supercell of 60 atoms that repeats every 11.9 Å, and the atoms were relaxed in the fixed cell. Each of two unlike sites was calculated.", "The values leave out spin–orbit coupling.", "The remaining notes are on the crystal's structure and ground state.", "r²SCAN puts grey tin, the reference for Sn, about 0.1 eV per atom too far below white tin, the metal (against the real difference in Mehl et al., arXiv:2010.07168). So a metal's formation energy can be about 0.1 eV too high for each Sn atom, as our fit to measured intermetallics also finds, with a wide scatter. That changes its energy above the hull only where elemental Sn is a competing phase."], "values": {"replaces": "Au", "heat_of_solution_from_its_element_eV": -1.56, "chemical_potential_of_the_replaced_atom_for_that_heat_from_its_element_eV": -0.29, "heat_of_solution_at_saturation_eV": -0.34, "change_of_volume_Å3_per_solute_atom": -10.9}, "structure": {"origin_choice": 2, "cell": {"a": 6.577, "b": 11.854, "c": 6.538}, "sites": [["Au", "4a", 0, 0.25, 0.25], ["Sn", "16i", 0.1647, 0.1194, 0.5852]], "relaxed_in": "r²SCAN", "starting_structure": "a calculated one from the Materials Project"}, "ground_state": {"method": "r²SCAN", "program": "dft", "energy_above_hull_meV_per_atom": 85, "magnetic_order": "none"}, "notes_on_the_results": {"notes": ["Its heat of solution on Au is −1.56 eV, counted from fcc Rh (space group Fm-3m), so dissolving it gives off heat. By these energies the host lies above a mixture of other phases, and so can't grow in equilibrium. The conditions that those would set stand in for its growth, with a chemical potential, counted from the element at 0 K, of −0.29 eV for Au. The heat would be −0.29 eV on Sn. At saturation the heat on Au is −0.34 eV, with chemical potentials, counted from the elements at 0 K, of −1.21 eV for Rh and −0.29 eV for Au, in equilibrium with elemental Sn, solid Au₂Sn₃ from our own calculations and solid RhSn₂ from the Materials Project. That heat depends on how stable solid Au₂Sn₃ really is, for which only a predicted structure was used. With little or no cost even then, it may dissolve far beyond the dilute limit, or form a compound that isn't listed. The host lies 85 meV per atom above its competing phases of other formulas, and is taken as level with them for the chemical potentials, which is a convention: setting them by the host and some of those phases could move a heat by many times that much.", "With the Rh on Au, relaxing moves the nearest atoms: 8 Sn by 0.13 Å inwards. The Rh stays on the site, and as nearest neighbours has 8 Sn at 2.76 Å. By the cell's stress and the host's bulk modulus, each atom of Rh would shrink the crystal by 10.9 Å³, or 43% of a mean atom's volume. For the fixed cell's strain, 0.01 eV has been taken off its energy there. The Rh has next to no moment.", "On Sn the Rh would change the volume by −7.2 Å³, ends 1.24 Å off the site, and has 5 Sn at 2.57 to 2.72 Å and 2 Au at 2.96 Å.", "No site between the atoms was calculated. Each cell was relaxed again after the Rh had been pushed 0.3 Å off its place, so that no symmetry could hold it. That gained no more than 0.02 eV. A lower form may still have been missed. Zero-point motion and the entropy of vibrations are left out."]}, "run_times": {"this_property": ["Choice of a supercell: 2 s on 16 vCPUs (AMD EPYC).", "r²SCAN single point, 7 runs: from 15 s (10 atoms, 750 k-points) to 6.7 min (60 atoms, 5×5×5 k-mesh) on 16 vCPUs (AMD EPYC), summing to 16 min.", "r²SCAN relaxation in a fixed cell, 6 runs (60 atoms, 16 k-points): from 68 s (4 steps) to 5.5 min (11 steps) on 16 vCPUs (AMD EPYC), summing to 16 min.", "Together these used 8.5 vCPU-hours.", "Its runs, timed or not, include those on the perfect crystal, but not any shared ones behind its elements' energies and its competing phases."]}}